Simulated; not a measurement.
{"formula": "Ag", "space_group": "Fm-3m", "property": "relaxed structure and ground state", "method": {"name": "rev-vdW-DF2", "program": "VASP 6.6.1", "in_general": "The crystal is relaxed with density functional theory in VASP, a plane-wave PAW code, using rev-vdW-DF2, a nonlocal van der Waals functional, with spin. DFT starts from a learned potential's guess (PET-MAD or PET-OMat) where that lies near the starting structure, and from the starting structure too where the guess goes far. A few collinear magnetic orders are tried wherever a moment survives, and the relaxation keeps the starting symmetry unless such an order lowers it. All this is at 0 K, for perfectly ordered crystals, without zero-point energy, spin–orbit coupling or a Hubbard U. VASP gives the energies, forces and stresses, and our own optimiser moves the atoms and the cell, with the stress corrected for the finite cutoff."}, "values": {"volume_Å3_per_atom": 17.27, "density_g_per_cm3": 10.37, "formation_energy_eV_per_atom": 0.0, "band_gap_eV": 0.0, "magnetic_order": "none"}, "structure": {"cell": {"a": 4.103}, "sites": [["Ag", "4a", 0, 0, 0]], "relaxed_in": "rev-vdW-DF2", "starting_structure": "a measured one from the Crystallography Open Database", "before_relaxation": {"space_group": "Fm-3m", "cell": {"a": 4.086}, "sites": [["Ag", "4a", 0, 0, 0]]}}, "measured": ["Measured at 293 K: a = 4.086 Å (Suh et al., Journal of Materials Science, 1988; COD 9013045). The relaxed volume is 1.2% larger."], "notes_on_the_results": {"notes": ["Relaxed Ag: space group Fm-3m, 1 atom in the primitive cell, 17.27 Å³ per atom, 10.37 g/cm³", "Neighbours: Ag has 12 Ag at 2.90 Å [cuboctahedron].", "Formation energy: 0.000 eV per atom, from fcc Ag (space group Fm-3m).", "Magnetism: no moments. No lower state came from starting with parallel spins.", "Band gap (rev-vdW-DF2): none, so it is a metal. The density of states at the Fermi level, averaged over about 0.1 eV, is 0.27 per eV per atom."]}, "run_times": {"this_calculation": ["VASP, rev-vdW-DF2 single point, 3 runs (1 atom, light settings): from 9 s (13×13×13 k-mesh) to 17 s (13×13×13 k-mesh, spin-polarised) on 16 vCPUs (AMD EPYC), summing to 38 s.", "The learned potential PET-OMat, finite-difference Hessian to precondition DFT's relaxation, 2 runs (1 atom): 9 to 11 s each on 4 vCPUs (AMD EPYC).", "VASP, rev-vdW-DF2 relaxation, 2 runs (1 atom, 3 steps): 32 s (18×18×18 k-mesh) and 88 s (14×14×14 k-mesh) on 16 vCPUs (AMD EPYC).", "VASP, rev-vdW-DF2 single point with band energies (1 atom, 14×14×14 k-mesh, bands at 199 k-points): 18 s on 16 vCPUs (AMD EPYC).", "Together these used 48 vCPU-minutes."]}}